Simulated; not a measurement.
{"formula": "ZnS", "space_group": "F-43m", "property": "a dopant's or impurity's charge states, levels and formation energy", "of": {"defect": "interstitial Si"}, "series": ["Guests between the atoms in ZnS (F-43m)", "Si between the atoms in different crystals"], "results": {"r²SCAN": {"method": {"name": "r²SCAN supercell at one k-point, searched from several starting structures in PBEsol, with more supplied afterwards, corrected for its size, and set against HSE06's band edges, with the energies of the states that are stable or nearly so from a larger supercell of 128 atoms", "program": "VASP 6.6.1 for the supercells and the alignment of the band edges, and our DFT code for the host's permittivities, gap in HSE06 and competing phases, with our own scripts for the search, the relaxations and the size correction", "known_error": "As it's run here, against 10 measured levels of interstitials (all in Si or Ge), this method was 0.08 eV off on average, or 7% of the gap (18% at worst), where guessing mid-gap is 27% off. Any that it didn't find in the gap (2) count as at its edge. That passed our mark. The tests of the method as it's run here weren't blind: the calculation, and our rules for which values count, were refined after results on those cases had been seen, though nothing was fitted to them. Formation energies were checked only for 8 interstitial 3d metals in Si, and were 0.43 eV (16%) from measured ones on average, and mostly too low.", "formation_energies": "They are VASP's, all lowered by 0.03 eV, which is our DFT code's difference from it on single points at a charge of +2, each with its own elements. That is because VASP's PAW files here are lighter."}, "values": {"host_band_gap_in_HSE06_eV": 3.38, "stable_charges": [4, 2, 0, -1, -2], "further_charges_may_be_stable": true, "transition_levels": [{"charges": "+4/+2", "above_valence_band_eV": 1.21, "below_conduction_band_eV": 2.17}, {"charges": "+2/0", "above_valence_band_eV": 1.81, "below_conduction_band_eV": 1.56}, {"charges": "0/-1", "above_valence_band_eV": 2.87, "below_conduction_band_eV": 0.5}, {"charges": "-1/-2", "above_valence_band_eV": 2.97, "below_conduction_band_eV": 0.4}], "formation_energy_with_fermi_level_at_valence_band_top_eV": {"+4": -1.29, "+3": 0.47, "+2": 1.13, "+1": 2.96, "0": 4.76, "-1": 7.63, "-2": 10.61}, "formation_energy_with_fermi_level_in_mid_gap_eV": 4.51, "growth_for_these_energies": {"favours_the_defect": "most", "chemical_potentials_from_elements_at_0_K_eV": {"Si": 0.0}, "in_equilibrium_with": ["elemental Si"]}, "unpaired_electrons": {"+4": 0, "+2": 0, "0": 0, "-1": 1, "-2": 0}, "capture_of_a_carrier": {"charge_before": 0, "captures": "hole", "zero_phonon_line_eV": 1.8, "relaxation_energy_eV": 0.79, "mean_phonon_energy_meV": null, "huang_rhys_factor": null, "classical_barrier_to_nonradiative_capture_eV": null, "emission_peak_if_radiative_eV": 1.02, "emission_width_at_300_K_eV": null}}, "bader_charges": {"method": "Bader's partition of r²SCAN's density in our DFT code, on VASP's structures and spins, in units of e. They are usually much smaller than formal charges.", "by_the_cell's_charge": {"+4": {"guest": 2.68, "nearest_neighbours": [{"element": "S", "count": 4, "mean_charge": -1.14, "in_the_perfect_crystal": -0.97}]}, "+2": {"guest": 1.75, "nearest_neighbours": [{"element": "Zn", "count": 1, "mean_charge": 0.7, "in_the_perfect_crystal": 0.97}, {"element": "S", "count": 3, "mean_charge": -1.14, "in_the_perfect_crystal": -0.97}]}, "0": {"guest": 0.76, "nearest_neighbours": [{"element": "Zn", "count": 2, "mean_charge": 0.68, "in_the_perfect_crystal": 0.97}, {"element": "S", "count": 1, "mean_charge": -1.3, "in_the_perfect_crystal": -0.97}]}, "−1": {"guest": 0.44, "nearest_neighbours": [{"element": "Zn", "count": 3, "mean_charge": 0.71, "in_the_perfect_crystal": 0.97}, {"element": "S", "count": 1, "mean_charge": -1.26, "in_the_perfect_crystal": -0.97}]}, "−2": {"guest": 0.29, "nearest_neighbours": [{"element": "Zn", "count": 4, "mean_charge": 0.66, "in_the_perfect_crystal": 0.97}, {"element": "S", "count": 1, "mean_charge": -1.2, "in_the_perfect_crystal": -0.97}]}}}, "second_code": {"method": "Our DFT code repeated the stable states in r²SCAN as single points on VASP's structures and spins, with its own PAW files and its own energies of the elements. It then searched each for a lower electronic state, with the spin free and the atoms held. The structures, the band edges, any change in a larger supercell and any hydrogen-like estimate are taken from the first calculation, so those aren't checked.", "levels_above_valence_band": {"(+4/+2)": {"VASP_eV": 1.21, "dft_eV": 1.23, "difference_as_percent_of_the_gap": 0.6}, "(+2/0)": {"VASP_eV": 1.81, "dft_eV": 1.83, "difference_as_percent_of_the_gap": 0.6}, "(0/−1)": {"VASP_eV": 2.87, "dft_eV": 2.87, "difference_as_percent_of_the_gap": -0.1}, "(−1/−2)": {"VASP_eV": 2.97, "dft_eV": 2.97, "difference_as_percent_of_the_gap": -0.2}}, "formation_energy_from_the_elements_in_mid_gap": {"VASP_eV": 4.53, "dft_eV": 4.51, "difference_as_percent": -0.6}, "search_by_charge": {"+4": "It found no state more than 0.05 eV lower.", "+2": "It found no state more than 0.05 eV lower.", "0": "It found no state more than 0.05 eV lower.", "−1": "It found no state more than 0.05 eV lower.", "−2": "It found no state more than 0.05 eV lower."}}, "g0w0": {"method": "Our DFT code ran G₀W₀ from r²SCAN, without spin–orbit coupling, on the host's own cell, with a k-mesh of 4×4×4, and on the defect's closed shells, with the supercell's 54 sites and one k-point. A closed shell's quasiparticle gives the level with the atoms held, and our own code corrects that for the cell's size, taking its charge as a point. VASP's energy of the relaxation that follows is added where an electron leaves, and subtracted where one arrives. A level that takes several electrons at once is the mean of its steps. These levels weren't converged in the cell's size or checked against measurements, and a d or f level can depend strongly on the functional from which G₀W₀ starts.", "host's_gap_eV": 3.76, "levels": {"(+4/+2)": {"r²SCAN's_level_as_percent_of_HSE06's_gap": 36, "G₀W₀'s_level_above_its_valence_band_eV": 1.38, "as_percent_of_its_gap": 37, "steps": [{"from_charge": 4, "to_charge": 3, "G₀W₀'s_level_with_the_atoms_held_eV": 2.57, "r²SCAN's_relaxation_energy_eV": 0.68, "change_in_a_larger_supercell_eV": 0.1}, {"from_charge": 2, "to_charge": 3, "G₀W₀'s_level_with_the_atoms_held_eV": -0.33, "r²SCAN's_relaxation_energy_eV": 1.02, "change_in_a_larger_supercell_eV": 0.08}]}, "(+2/0)": {"r²SCAN's_level_as_percent_of_HSE06's_gap": 54, "G₀W₀'s_level_above_its_valence_band_eV": 2.11, "as_percent_of_its_gap": 56, "steps": [{"from_charge": 2, "to_charge": 1, "G₀W₀'s_level_with_the_atoms_held_eV": 3.58, "r²SCAN's_relaxation_energy_eV": 1.21, "doubt": "Relaxed from its copy nearest the initial structure, the final state lies 0.09 eV higher in this supercell, so the relaxation energy is unsure by at least that difference.", "change_in_a_larger_supercell_eV": -0.21}, {"from_charge": 0, "to_charge": 1, "G₀W₀'s_level_with_the_atoms_held_eV": 1.38, "r²SCAN's_relaxation_energy_eV": 0.79, "change_in_a_larger_supercell_eV": -0.1}]}, "(0/−1)": {"r²SCAN's_level_as_percent_of_HSE06's_gap": 85, "G₀W₀'s_level_above_its_valence_band_eV": 3.18, "as_percent_of_its_gap": 85, "steps": [{"from_charge": 0, "to_charge": -1, "G₀W₀'s_level_with_the_atoms_held_eV": 3.69, "r²SCAN's_relaxation_energy_eV": 0.63, "change_in_a_larger_supercell_eV": 0.11}]}, "(−1/−2)": {"r²SCAN's_level_as_percent_of_HSE06's_gap": 88, "G₀W₀'s_level_above_its_valence_band_eV": 3.23, "as_percent_of_its_gap": 86, "steps": [{"from_charge": -2, "to_charge": -1, "G₀W₀'s_level_with_the_atoms_held_eV": 2.33, "r²SCAN's_relaxation_energy_eV": 0.68, "further_fall_to_the_orientation_as_found_eV": 0.2, "note": "That relaxation is to the final state as relaxed again from its copy nearest the initial structure. The further fall is probably an artefact of this supercell and its k-point. It enters the level as a relaxation does, since the larger supercell's change counts from the orientation as found.", "change_in_a_larger_supercell_eV": 0.01}]}}}}, "HSE06": {"method": {"name": "HSE06 supercell at one k-point, with the atoms relaxed from where r²SCAN left them after a search in PBEsol, and from the structures that were supplied afterwards, and corrected for its size, with r²SCAN's changes of energy in a larger supercell of 128 atoms", "program": "Our DFT code, after the semilocal runs in VASP 6.6.1, with our own scripts for the search, the relaxations and the size correction", "known_error": "As it's run here, against 9 measured levels of interstitials (all in Si or Ge), this method was 0.13 eV off on average, or 12% of the gap (28% at worst), where guessing mid-gap is 26% off. Any that it didn't find in the gap (2) count as at its edge. That missed our pass mark, since it lacked over a fifth of the levels. It gave no value for 1 more. The tests of the method as it's run here weren't blind: the calculation, and our rules for which values count, were refined after results on those cases had been seen, though nothing was fitted to them."}, "values": {"host_band_gap_eV": 3.38, "stable_charges": [4, 2, 0, -1, -2], "further_charges_may_be_stable": true, "transition_levels": [{"charges": "+4/+2", "above_valence_band_eV": 1.28, "below_conduction_band_eV": 2.1}, {"charges": "+2/0", "above_valence_band_eV": 1.94, "below_conduction_band_eV": 1.43}, {"charges": "0/-1", "above_valence_band_eV": 2.95, "below_conduction_band_eV": 0.42}, {"charges": "-1/-2", "above_valence_band_eV": 3.01, "below_conduction_band_eV": 0.36}]}}, "DD-RSH-CAM": {"method": {"name": "DD-RSH-CAM supercell at one k-point, with the atoms relaxed from where r²SCAN left them after a search in PBEsol, and from the structures that were supplied afterwards, and corrected for its size, with r²SCAN's changes of energy in a larger supercell of 128 atoms", "program": "Our DFT code, after the semilocal runs in VASP 6.6.1, with our own scripts for the search, the relaxations and the size correction", "known_error": "As it's run here, against 9 measured levels of interstitials (all in Si or Ge), this method was 0.23 eV off on average, or 20% of the gap (54% at worst), and mostly too high, where guessing mid-gap is 26% off. Any that it didn't find in the gap (2) count as at its edge. That missed our pass mark, since it lacked over a fifth of the levels. It gave no value for 1 more. The tests of the method as it's run here weren't blind: the calculation, and our rules for which values count, were refined after results on those cases had been seen, though nothing was fitted to them."}, "values": {"host_band_gap_eV": 4.09, "stable_charges": [4, 2, 0, -1, -2], "further_charges_may_be_stable": true, "transition_levels": [{"charges": "+4/+2", "above_valence_band_eV": 1.79, "below_conduction_band_eV": 2.3}, {"charges": "+2/0", "above_valence_band_eV": 2.52, "below_conduction_band_eV": 1.58}, {"charges": "0/-1", "above_valence_band_eV": 3.36, "below_conduction_band_eV": 0.74}, {"charges": "-1/-2", "above_valence_band_eV": 3.56, "below_conduction_band_eV": 0.54}]}}}, "agreement": "The functionals r²SCAN, HSE06 and DD-RSH-CAM agree that this defect can turn positive (a donor level) or negative (an acceptor level), and that it is stable at a charge of +4, +2, 0, −1 and −2. A level counts here however deep it is, and needn't dope the crystal. Further charges may be stable in each. Of the levels that can be compared, (+4/+2) differs most: r²SCAN, HSE06 and DD-RSH-CAM put it 36%, 38% and 44% of the way up their gaps, and differ by 8% of the gap. These results aren't independent: they share the structures that were supplied, the hybrids otherwise start from r²SCAN's structures and spins, or from each other's, and try no other charge, and r²SCAN takes HSE06's band edges.", "formation_energy_from_the_elements_in_mid_gap": {"about": "The guest comes from its element at 0 K, and any atom that it replaces returns to its own, so no compound limits their chemical potentials. The Fermi level is in the middle of HSE06's gap, and each method has its own lowest charge there. The elements have r²SCAN's structures and magnetic orders in each method, but for weak moments and moves worth under 0.05 eV, and any change that r²SCAN found in a larger supercell is added in each. Unless it's noted otherwise, the r²SCAN and rev-vdW-DF2 values are VASP's, shifted by our DFT code's difference from it on single points in r²SCAN. The HSE06 value comes from the same code and supercells as its levels, with no dispersion forces. The rev-vdW-DF2 value comes from single points in VASP on r²SCAN's structures and spins, at each charge within 0.5 eV of the lowest in r²SCAN. HSE06's and rev-vdW-DF2's formation energies haven't been checked against measurements.", "r²SCAN": {"program": "VASP, shifted towards our DFT code", "charge": 2, "energy_eV": 4.51}, "HSE06": {"program": "our DFT code", "charge": 2, "energy_eV": 4.51, "by_charge_with_fermi_level_at_valence_band_top_eV": {"+4": -1.42, "+2": 1.14, "0": 5.02, "−1": 7.98, "−2": 10.99}}, "rev-vdW-DF2": {"program": "VASP, shifted towards our DFT code", "charge": 2, "energy_eV": 4.28}, "agreement": {"on_the_sign": "they agree", "spread_eV": 0.23, "spread_as_percent_of_the_mean_size": 5}}, "explaining_quantities": {"about": "These are for the first supercell, and the charges that came out stable, except those whose energy is only an estimate. Each functional relaxes from the last one's structure, and stops once it's predicted to gain under 8 meV more (16 in r²SCAN, after its first step), so distances may be a few hundredths of an Å off its own minimum, or still the last one's. One k-point can split bonds that should be equal, by as much as 6% for a soft centre in a narrow gap, and so a splitting of that size doesn't show a real distortion. A guest's move off its site may be false too. Orbitals are Kohn–Sham ones at the supercell's one k-point, which misses the band edges, and count from that functional's own valence-band top with no correction for the cell's charge, so they aren't transition levels. The nearest atoms needn't all be bonded.", "host_band_edges_on_r²SCAN's_structure_with_the_mean_potentials_aligned": {"r²SCAN": {"valence_band_top_eV": 0.0, "conduction_band_bottom_eV": 2.7}, "HSE06": {"valence_band_top_eV": -0.45, "conduction_band_bottom_eV": 2.92}}, "host_static_permittivity_in_r²SCAN_principal_values": [8.5, 8.5, 8.5], "r²SCAN": {"moments_and_shares": "within VASP's atomic spheres", "by_charge": {"+4": {"nearest_atoms_Å": {"S": [2.16, 2.17, 2.17, 2.17]}, "largest_move_of_a_host_atom_Å": 4.71, "the_cell's_moment_μB": 0, "highest_filled_orbital": {"eV": -0.19, "percent_on_the_guest": 0}, "lowest_empty_orbital": {"eV": 2.94, "percent_on_the_guest": 24}}, "+2": {"nearest_atoms_Å": {"S": [2.19, 2.2, 2.2], "Zn": [2.28]}, "largest_move_of_a_host_atom_Å": 2.35, "the_cell's_moment_μB": 0, "highest_filled_orbital": {"eV": 0.36, "percent_on_the_guest": 14}, "lowest_empty_orbital": {"eV": 3.19, "percent_on_the_guest": 10}}, "0": {"nearest_atoms_Å": {"S": [2.03], "Zn": [2.27, 2.27, 3.06]}, "largest_move_of_a_host_atom_Å": 1.7, "the_cell's_moment_μB": 0, "highest_filled_orbital": {"eV": 1.2, "percent_on_the_guest": 16}, "lowest_empty_orbital": {"eV": 2.5, "percent_on_the_guest": 41}}, "-1": {"nearest_atoms_Å": {"S": [2.1], "Zn": [2.26, 2.27, 2.49]}, "largest_move_of_a_host_atom_Å": 1.92, "the_cell's_moment_μB": 1, "moment_on_the_guest_μB": 0.18, "highest_filled_orbital": {"eV": 1.66, "percent_on_the_guest": 23}, "lowest_empty_orbital": {"eV": 2.63, "percent_on_the_guest": 25}}, "-2": {"nearest_atoms_Å": {"S": [2.18], "Zn": [2.28, 2.28, 2.34, 2.44]}, "largest_move_of_a_host_atom_Å": 2.21, "the_cell's_moment_μB": 0, "highest_filled_orbital": {"eV": 1.33, "percent_on_the_guest": 20}, "lowest_empty_orbital": {"eV": 3.59, "percent_on_the_guest": 4}}}}, "HSE06": {"moments_and_shares": "Hirshfeld's and Voronoi's, in our DFT code", "by_charge": {"+4": {"nearest_atoms_Å": {"S": [2.16, 2.16, 2.17, 2.17]}, "largest_move_of_a_host_atom_Å": 4.71, "the_cell's_moment_μB": 0, "highest_filled_orbital": {"eV": -0.23, "percent_on_the_guest": 0}, "lowest_empty_orbital": {"eV": 3.69, "percent_on_the_guest": 17}}, "+2": {"nearest_atoms_Å": {"S": [2.19, 2.19, 2.19], "Zn": [2.3]}, "largest_move_of_a_host_atom_Å": 2.35, "the_cell's_moment_μB": 0, "highest_filled_orbital": {"eV": 0.4, "percent_on_the_guest": 18}, "lowest_empty_orbital": {"eV": 3.9, "percent_on_the_guest": 13}}, "0": {"nearest_atoms_Å": {"S": [2.04], "Zn": [2.29, 2.29, 3.09]}, "largest_move_of_a_host_atom_Å": 1.68, "the_cell's_moment_μB": 0, "highest_filled_orbital": {"eV": 1.4, "percent_on_the_guest": 22}, "lowest_empty_orbital": {"eV": 3.29, "percent_on_the_guest": 49}}, "-1": {"nearest_atoms_Å": {"S": [2.11], "Zn": [2.28, 2.28, 2.51]}, "largest_move_of_a_host_atom_Å": 1.93, "the_cell's_moment_μB": 1, "moment_on_the_guest_μB": 0.38, "highest_filled_orbital": {"eV": 1.9, "percent_on_the_guest": 33}, "lowest_empty_orbital": {"eV": 3.36, "percent_on_the_guest": 34}}, "-2": {"nearest_atoms_Å": {"S": [2.18], "Zn": [2.29, 2.3, 2.36, 2.44]}, "largest_move_of_a_host_atom_Å": 2.22, "the_cell's_moment_μB": 0, "highest_filled_orbital": {"eV": 1.5, "percent_on_the_guest": 26}, "lowest_empty_orbital": {"eV": 4.3, "percent_on_the_guest": 5}}}}, "DD-RSH-CAM": {"moments_and_shares": "Hirshfeld's and Voronoi's, in our DFT code", "by_charge": {"+4": {"nearest_atoms_Å": {"S": [2.14, 2.15, 2.15, 2.15]}, "largest_move_of_a_host_atom_Å": 4.71, "the_cell's_moment_μB": 0, "highest_filled_orbital": {"eV": -0.24, "percent_on_the_guest": 0}, "lowest_empty_orbital": {"eV": 4.39, "percent_on_the_guest": 17}}, "+2": {"nearest_atoms_Å": {"S": [2.18, 2.18, 2.18], "Zn": [2.31]}, "largest_move_of_a_host_atom_Å": 2.37, "the_cell's_moment_μB": 0, "highest_filled_orbital": {"eV": 0.57, "percent_on_the_guest": 20}, "lowest_empty_orbital": {"eV": 4.61, "percent_on_the_guest": 13}}, "0": {"nearest_atoms_Å": {"S": [2.04], "Zn": [2.31, 2.32, 3.09]}, "largest_move_of_a_host_atom_Å": 1.69, "the_cell's_moment_μB": 0, "highest_filled_orbital": {"eV": 1.63, "percent_on_the_guest": 24}, "lowest_empty_orbital": {"eV": 3.95, "percent_on_the_guest": 50}}, "-1": {"nearest_atoms_Å": {"S": [2.1], "Zn": [2.3, 2.3, 2.53]}, "largest_move_of_a_host_atom_Å": 1.94, "the_cell's_moment_μB": 1, "moment_on_the_guest_μB": 0.4, "highest_filled_orbital": {"eV": 2.1, "percent_on_the_guest": 35}, "lowest_empty_orbital": {"eV": 4.11, "percent_on_the_guest": 35}}, "-2": {"nearest_atoms_Å": {"S": [2.18], "Zn": [2.31, 2.31, 2.37, 2.46]}, "largest_move_of_a_host_atom_Å": 2.23, "the_cell's_moment_μB": 0, "highest_filled_orbital": {"eV": 1.74, "percent_on_the_guest": 29}, "lowest_empty_orbital": {"eV": 5.03, "percent_on_the_guest": 6}}}}}, "structure": {"host": {"relaxed_in": "r²SCAN", "relaxed_by": "our DFT code", "cell": {"a": 5.39}, "sites": [["Zn", "4a", 0, 0, 0], ["S", "4c", 0.25, 0.25, 0.25]], "starting_structure": "a measured one from the Crystallography Open Database"}, "defect_in_r²SCAN": {"supercell_vectors_Å": [[-8.085, 0.0, 8.085], [0.0, 8.085, 8.085], [-8.085, 8.085, 0.0]], "the_16_nearest_atoms_from_the_guest_by_charge_Å": {"+4": [["S", 1.24, 1.25, 1.24], ["S", -1.25, 1.26, -1.25], ["S", 1.27, -1.26, -1.24], ["S", -1.24, -1.25, 1.27], ["Zn", 2.71, -0.04, 2.71], ["Zn", 0.11, -2.7, -2.73], ["Zn", -2.73, -2.7, 0.11], ["Zn", -0.06, 2.73, 2.72], ["Zn", -2.73, 0.12, -2.73], ["Zn", 2.73, 2.73, -0.07], ["Zn", 2.74, -2.75, 0.04], ["Zn", 0.04, -2.75, 2.74], ["Zn", -2.75, 0.05, 2.74], ["Zn", 2.74, 0.05, -2.75], ["Zn", 0.04, 2.74, -2.75], ["Zn", -2.75, 2.74, 0.04]], "+2": [["S", 1.38, -1.0, -1.38], ["S", 1.06, 1.32, 1.4], ["S", -1.4, 1.32, -1.05], ["Zn", -0.62, -2.11, 0.61], ["S", -2.16, -1.7, 2.16], ["Zn", -0.13, -2.48, -2.6], ["Zn", 2.6, -2.48, 0.13], ["Zn", 2.43, 2.79, 0.13], ["Zn", -0.12, 2.79, -2.43], ["Zn", 2.67, 0.41, -2.67], ["Zn", 2.49, 0.07, 2.89], ["Zn", -2.89, 0.07, -2.49], ["Zn", -0.26, 2.85, 2.88], ["Zn", -2.88, 2.85, 0.27], ["S", -1.49, -3.7, -1.06], ["S", 1.06, -3.71, 1.49]], "0": [["S", -0.1, 2.03, -0.1], ["Zn", 1.47, -0.93, 1.46], ["Zn", -1.44, -1.01, -1.43], ["Zn", -1.64, 1.98, 1.65], ["Zn", 1.65, 1.99, -1.64], ["S", 0.02, -2.32, 2.67], ["S", 2.68, -2.33, 0.02], ["S", -0.01, -2.36, -2.7], ["S", -2.7, -2.36, 0.0], ["S", -2.7, 0.27, 2.71], ["S", 2.71, 0.28, -2.71], ["S", -2.7, 0.42, -2.71], ["S", 2.77, 0.42, 2.76], ["Zn", 1.34, -3.67, -1.33], ["Zn", -1.33, -3.68, 1.34], ["S", -0.02, 3.09, 2.88]], "-1": [["S", -0.3, 2.04, 0.38], ["Zn", -1.63, -1.06, -1.17], ["Zn", 1.17, -1.08, 1.61], ["Zn", 1.4, 1.53, -1.38], ["Zn", -1.91, 1.82, 1.93], ["S", -0.22, -2.51, -2.43], ["S", 2.46, -2.52, 0.24], ["S", 2.62, -0.01, -2.59], ["S", -2.88, -2.52, 0.19], ["S", -0.18, -2.53, 2.9], ["S", -0.12, 2.82, -2.67], ["S", 2.5, 0.23, 2.97], ["S", -2.98, 0.22, -2.51], ["S", 2.69, 2.84, 0.14], ["S", -2.9, 0.04, 2.93], ["Zn", 1.12, -3.86, -1.1]], "-2": [["S", -1.57, -1.51, -0.16], ["Zn", 1.48, -1.33, 1.11], ["Zn", -1.31, 1.49, 1.13], ["Zn", 1.03, 1.06, -1.81], ["Zn", -0.83, -0.8, -2.15], ["S", 2.38, 2.39, -0.42], ["S", 0.02, -2.71, 2.41], ["S", -2.73, 0.04, 2.42], ["S", 2.77, 0.03, 2.49], ["S", 0.03, 2.81, 2.49], ["S", -2.68, 2.75, -0.3], ["S", 2.77, -2.69, -0.31], ["S", 0.08, -2.65, -3.08], ["S", 2.72, 0.0, -3.06], ["Zn", -1.39, -3.77, 0.78], ["S", -2.69, 0.1, -3.1]]}}}, "notes": {"on all the methods": ["Charges from +4 to −2 were calculated, in a supercell of 54 atoms whose images lie 11.4 Å apart. There, at one mean-value k-point, away from Γ, VASP relaxed 209 defect structures with PBEsol, and then, with r²SCAN, the best at each charge that the defect held. A relaxation stops, often at its first step in the second functional, once it is predicted to gain under 4 meV more in the first or 8 meV in the second (16 after its first step), and that gain is counted. One that runs out of steps may have up to 50 meV left. The size correction (after Kumagai and Oba) uses a static permittivity of 8.5. Of the structures in PBEsol, 144 began from random places, at charges of +4, +2, +1, 0, −1 and −2, and two of these came to no usable end. An earlier best structure at each such charge was also relaxed further in PBEsol, towards a tolerance of 0.2 meV. Where PBEsol left other forms near the best there, the lowest few were relaxed in r²SCAN too. Last, 18 in PBEsol began from the best structure of a nearby charge. That stage found no clearly lower state that is counted. Since the first supercell's size can decide between close structures, one more of them, at a charge of 0, was relaxed in r²SCAN in a larger one too. No clearly lower state came of that. After all that, three more structures were supplied, since earlier runs suggested a lower state or a further stable charge. At +4 and −2 there were two that this study's own search had found and set aside, since atoms that it pushes outwards end in the far half of the first supercell. At +3 there was one that we had relaxed in PBEsol from a form that this study's own search had set aside. Each was relaxed in r²SCAN in the first supercell and, if it was sound there, in the larger one, which decides. That lowered r²SCAN's own state by 0.39 eV at +4, 0.29 eV at +3 and 0.13 eV at −2. A form that had been set aside was also relaxed in PBEsol at any nearby charges that the defect held, and was supplied there only if it then seemed likely to win. At +4 one Zn that has left its site ends 4.7 Å from the defect's centre in the first supercell. Such a form may be two defects that would part further in a crystal, and the size correction takes its charge as one point, so its energy is less sure than usual.", "But for what was supplied, only its likeliest places and some random ones were calculated, so a lower one may have been missed.", "A guest that takes a host atom's site, and leaves that atom between the others, can count as this defect too, but the search often misses such forms. The values aren't compared with those of the two as separate defects, which may cost less.", "At a charge of +4 and +2 it has in effect taken one Zn's site in the first supercell, so the atom without a site is the host's.", "At a charge of 0, −1 and −2 it has in effect taken one S's site in the first supercell, so the atom without a site is the host's.", "Only the nearest neighbours are listed, so longer bonds may be left out.", "Every value leaves out spin–orbit coupling, which in r²SCAN narrows the host's gap by 0.02 eV (1%).", "The host was relaxed with its symmetry kept. On a coarser k-mesh that both codes took, VASP's gap with the supercell's PAW files differs from our DFT code's in HSE06 by −0.023 eV (−0.7%), and in DD-RSH-CAM by −0.018 eV (−0.4%).", "DD-RSH-CAM's share of exact exchange comes from the electronic permittivity in r²SCAN, and wasn't made self-consistent. Fitted to the screening in the random-phase approximation on r²SCAN's bands, its inverse range is 1.30 Å⁻¹.", "The search can still miss a lower structure. In 91 settled defects of a random sample, twelve further random starting structures at each charge that they held lowered the least energy at some Fermi level by over 0.1 eV in 11, in r²SCAN's first supercell. The median of those falls was 0.4 eV (17% of the gap), and the largest 1.9 eV. Counting unstable charges too, 27 of 424 states fell by over 0.1 eV. This record's search had one more round than was tested there, and how often that still misses a structure wasn't measured.", "To scale any error here, 0.1 eV is 3% of this crystal's gap in HSE06. The tests and other runs of ours that the methods' notes cite mostly used earlier builds of the programs."], "on r²SCAN": ["Aligned by the mean electrostatic potential, HSE06's valence-band top lies 0.45 eV below r²SCAN's, and its conduction-band bottom 0.22 eV above r²SCAN's, whose gap is 2.70 eV with the supercell's settings. Unless it is said below, a deep level stays put while those edges move, so its depth changes by that edge's shift.", "With r²SCAN, VASP also relaxed the states that are stable or nearly so in a larger supercell, of 128 atoms whose images lie 15.2 Å apart, and corrected them likewise. That changed their energies by −0.07 eV at +4, +0.03 eV at +3, +0.12 eV at +2, −0.09 eV at +1, −0.19 eV at 0, −0.08 eV at −1 and −0.06 eV at −2. The results include those changes, while the structures and the relaxation that follows a capture are the first cell's. Any other charge takes the change of the nearest one that was repeated. Counting from the valence-band top, the first cell alone gave (+4/+2) at 1.12 eV; (+2/0) at 1.97 eV; (0/−1) at 2.76 eV; (−1/−2) at 2.96 eV. A still larger cell might move (+2/0), (0/−1) and the formation energy by up to as much again, either way.", "The level (+4/+2) takes more than one electron at once (negative U), and there the charge +3 lies 0.55 eV higher. The level (+2/0) takes more than one electron at once, but there the charge +1 lies 0.01 eV higher, so near that a negative U isn't shown.", "At a charge of +2, it has 3 S at 2.20 Å and 1 Zn at 2.28 Å, and one Zn atom has moved 2.3 Å away from it. At a charge of +4, it has 4 S at 2.17 Å, and one Zn atom has moved 4.7 Å away from it. At a charge of 0, it has 1 S at 2.03 Å and 2 Zn at 2.27 Å, and one S atom has moved 1.7 Å away from it. At a charge of −1, with one unpaired electron and 65% of the atoms' spin on one Si, one S and one Zn, it has 1 S at 2.10 Å and 3 Zn at 2.26 to 2.49 Å, and one S atom has moved 1.9 Å away from it. At a charge of −2, it has 1 S at 2.18 Å and 4 Zn at 2.28 to 2.44 Å, and one S atom has moved 2.2 Å away from it.", "At a charge of 0 the defect can capture a hole from the valence-band top, which frees 1.80 eV. The atoms then rearrange, by 17.1 amu^½ Å in mass-weighted distance, and give 0.79 eV to phonons, so the emission peaks at 1.02 eV. Of that relaxation, 0.13 eV is the correction for the cell's size, mostly for the ions' polarisation beyond it. The motion and its forces are only those within the cell. An atom moves by 1.5 Å or more, even to the nearest copy of the final structure. Any error in HSE06's gap passes into these energies. So this capture's relaxation probably includes a step from one well to another, which one pair of parabolas doesn't describe, and no phonon energy, Huang–Rhys factor, barrier or width is given. This capture is at the level (+1/0), 1.80 eV above the valence-band top and 1.57 eV below the conduction-band bottom. That isn't among the levels above, since the state at a charge of +1 misses being stable by 0.01 eV where it comes nearest. In that state, with one unpaired electron and 51% of the atoms' spin on one Si and one Zn, it has 2 S at 2.23 to 2.30 Å and 1 Zn at 2.33 Å, and one Zn atom has moved 1.1 Å away from it. In our tests of an earlier version of this method in GaN, emission peaks were 0.15 to 0.9 eV too low, or 4 to 26% of its gap.", "With the Fermi level less than 0.32 eV above the valence-band top its energy is below zero, so it would form until it had pushed the Fermi level back.", "The size correction reaches 3.6 eV in the first supercell, so the energy at a charge of +4 and +3 is less sure. The charge −1 is stable by only 0.05 eV, which is within this method's error, so it may not be stable at all. HSE06 often makes so wide a gap too narrow, by a few tenths of an eV or, in the widest, by over 2 eV, so levels may lie further from one edge or both than is given, and one just inside the true gap may be missed. The edges' error also passes into the formation energies of charged states, and of those with a shallow or localised carrier.", "The chemical potentials rest on energies at 0 K in r²SCAN, by our DFT code, of the elements, the host and any competing phases, each relaxed within its symmetry and searched for lower magnetic states in small cells. Those phases were picked from lists of known and predicted crystals by earlier calculations and learned potentials' estimates, so one may have been missed. Unmeasured cells that seem to be only the host with a little of the guest weren't counted."], "on HSE06": ["Our DFT code then relaxed the perfect cell and ten of the defect's structures in HSE06, on the same lattice. The perfect cell's atoms hardly moved. The valence-band top is the perfect cell's highest level, moved by HSE06's step from its k-point to the true top, and the gap of 3.4 eV is HSE06's by our DFT code.", "At each structure's end our DFT code searched for a lower electronic state, with the net spin free. The atoms were held in that search, so it can miss a state that is lower only once they have moved. For the states that count it found none more than 0.03 eV lower.", "Last, this hybrid relaxed the defect straight from each supplied structure. At +4, +3 and −2 that gave the state that counts, whose gain on relaxing is from there.", "With r²SCAN, VASP also relaxed the states that are stable or nearly so in a larger supercell, of 128 atoms whose images lie 15.2 Å apart, and corrected them likewise. That changed their energies by −0.07 eV at +4, +0.03 eV at +3, +0.12 eV at +2, −0.09 eV at +1, −0.19 eV at 0, −0.08 eV at −1 and −0.06 eV at −2. HSE06 wasn't run in that cell, and its energies at those charges are given the same changes. A still larger cell might move a level by up to as much again, either way. Any other charge takes the change of the nearest one that was repeated.", "As the Fermi level rises through the gap, the defect's charge goes from +4 to +2, then 0, then −1, then −2. (+4/+2) lies 1.28 eV above the valence-band top and 2.10 eV below the conduction-band bottom. It takes more than one electron at once (negative U), and there the charge +3 lies 0.60 eV higher. (+2/0) lies 1.94 eV above the valence-band top and 1.43 eV below the conduction-band bottom. It takes more than one electron at once, but there the charge +1 lies 0.03 eV higher, so near that a negative U isn't shown. (0/−1) lies 2.95 eV above the valence-band top and 0.42 eV below the conduction-band bottom. (−1/−2) lies 3.01 eV above the valence-band top and 0.36 eV below the conduction-band bottom.", "Counting from the valence-band top, the study from r²SCAN's energies, in the same gap, has (+4/+2) at 1.21 eV; (+2/0) at 1.81 eV; (0/−1) at 2.87 eV; (−1/−2) at 2.97 eV.", "At a charge of +2, it has 3 S at 2.19 Å and 1 Zn at 2.30 Å, and one Zn atom has moved 2.3 Å away from it. At a charge of +4, it has 4 S at 2.16 Å, and one Zn atom has moved 4.7 Å away from it. At a charge of 0, it has 1 S at 2.04 Å and 2 Zn at 2.29 Å, and one S atom has moved 1.7 Å away from it. At a charge of −1, with one unpaired electron and 38% of the atoms' spin on one Si, it has 1 S at 2.11 Å and 3 Zn at 2.28 to 2.51 Å, and one S atom has moved 1.9 Å away from it. At a charge of −2, it has 1 S at 2.18 Å and 4 Zn at 2.29 to 2.44 Å, and one S atom has moved 2.2 Å away from it.", "The defect's own relaxation in HSE06 gained 0.02 eV at +4, 0.03 eV at +3, 0.01 eV at +2, 0.02 eV at +1, 0.02 eV at 0, 0.01 eV at −1 and 0.03 eV at −2.", "The following capture's numbers are only for information, and aren't settled, since one of its two states isn't counted as stable. At a charge of 0 the defect can capture a hole from the valence-band top, which frees 1.92 eV. The atoms then rearrange, by 17.1 amu^½ Å in mass-weighted distance, and give 0.91 eV to phonons, so the emission peaks at 1.01 eV. Of that relaxation, 0.13 eV is the correction for the cell's size, mostly for the ions' polarisation beyond it. The motion and its forces are only those within the cell. An atom moves by 1.5 Å or more, even to the nearest copy of the final structure. Any error in HSE06's gap passes into these energies. So this capture's relaxation probably includes a step from one well to another, which one pair of parabolas doesn't describe, and no phonon energy, Huang–Rhys factor, barrier or width is given. This capture is at the level (+1/0), 1.92 eV above the valence-band top and 1.46 eV below the conduction-band bottom. That isn't among the levels above, since the state at a charge of +1 misses being stable by 0.03 eV where it comes nearest. In that state, with one unpaired electron and 50% of the atoms' spin on one Si and one Zn, it has 2 S at 2.22 to 2.27 Å and 1 Zn at 2.35 Å, and one Zn atom has moved 1.1 Å away from it.", "The charge −1 is stable by only 0.03 eV, which is within this method's error, so it may not be stable at all. HSE06 often makes so wide a gap too narrow, by a few tenths of an eV or, in the widest, by over 2 eV, so levels may lie further from one edge or both than is given, and one just inside the true gap may be missed."], "on DD-RSH-CAM": ["Our DFT code then relaxed the perfect cell and ten of the defect's structures in DD-RSH-CAM, on the same lattice. The perfect cell's atoms hardly moved. The valence-band top is the perfect cell's highest level, moved by DD-RSH-CAM's step from its k-point to the true top, and the gap of 4.1 eV is DD-RSH-CAM's by our DFT code. DD-RSH-CAM's share of exact exchange falls from 100% at short range to 18% at long range, which is the inverse of the crystal's electronic permittivity, and is half way between at 0.4 Å.", "At each structure's end our DFT code searched for a lower electronic state, with the net spin free. The atoms were held in that search, so it can miss a state that is lower only once they have moved. For the states that count it found none more than 0.03 eV lower.", "Last, this hybrid relaxed the defect straight from each supplied structure. At +4, +3 and −2 that gave the state that counts, whose gain on relaxing is from there.", "With r²SCAN, VASP also relaxed the states that are stable or nearly so in a larger supercell, of 128 atoms whose images lie 15.2 Å apart, and corrected them likewise. That changed their energies by −0.07 eV at +4, +0.03 eV at +3, +0.12 eV at +2, −0.09 eV at +1, −0.19 eV at 0, −0.08 eV at −1 and −0.06 eV at −2. DD-RSH-CAM wasn't run in that cell, and its energies at those charges are given the same changes. A still larger cell might move a level by up to as much again, either way. Any other charge takes the change of the nearest one that was repeated.", "As the Fermi level rises through the gap, the defect's charge goes from +4 to +2, then 0, then −1, then −2. (+4/+2) lies 1.79 eV above the valence-band top and 2.30 eV below the conduction-band bottom. It takes more than one electron at once (negative U), and there the charge +3 lies 0.58 eV higher. (+2/0) lies 2.52 eV above the valence-band top and 1.58 eV below the conduction-band bottom. It takes more than one electron at once, but there the charge +1 lies 0.01 eV higher, so near that a negative U isn't shown. (0/−1) lies 3.36 eV above the valence-band top and 0.74 eV below the conduction-band bottom. (−1/−2) lies 3.56 eV above the valence-band top and 0.54 eV below the conduction-band bottom.", "Counting from the valence-band top, the study from r²SCAN's energies, in HSE06's gap of 3.4 eV, has (+4/+2) at 1.21 eV; (+2/0) at 1.81 eV; (0/−1) at 2.87 eV; (−1/−2) at 2.97 eV. That puts (+4/+2) 2.17 eV, (+2/0) 1.56 eV, (0/−1) 0.50 eV and (−1/−2) 0.40 eV below HSE06's conduction-band bottom.", "At a charge of +2, it has 3 S at 2.18 Å and 1 Zn at 2.31 Å, and one Zn atom has moved 2.4 Å away from it. At a charge of +4, it has 4 S at 2.15 Å, and one Zn atom has moved 4.7 Å away from it. At a charge of 0, it has 1 S at 2.04 Å and 2 Zn at 2.31 Å, and one S atom has moved 1.7 Å away from it. At a charge of −1, with one unpaired electron and 40% of the atoms' spin on one Si, it has 1 S at 2.10 Å and 3 Zn at 2.30 to 2.53 Å, and one S atom has moved 1.9 Å away from it. At a charge of −2, it has 1 S at 2.18 Å and 4 Zn at 2.31 to 2.46 Å, and one S atom has moved 2.2 Å away from it.", "The defect's own relaxation in DD-RSH-CAM gained 0.06 eV at +4, 0.07 eV at +3, 0.03 eV at +2, 0.04 eV at +1, 0.04 eV at 0, 0.03 eV at −1 and 0.05 eV at −2.", "The following capture's numbers are only for information, and aren't settled, since one of its two states isn't counted as stable. At a charge of 0 the defect can capture a hole from the valence-band top, which frees 2.51 eV. The atoms then rearrange, by 17.7 amu^½ Å in mass-weighted distance, and give 1.04 eV to phonons, so the emission peaks at 1.47 eV. Of that relaxation, 0.13 eV is the correction for the cell's size, mostly for the ions' polarisation beyond it. The motion and its forces are only those within the cell. An atom moves by 1.5 Å or more, even to the nearest copy of the final structure. Any error in DD-RSH-CAM's gap passes into these energies. So this capture's relaxation probably includes a step from one well to another, which one pair of parabolas doesn't describe, and no phonon energy, Huang–Rhys factor, barrier or width is given. This capture is at the level (+1/0), 2.51 eV above the valence-band top and 1.58 eV below the conduction-band bottom. That isn't among the levels above, since the state at a charge of +1 misses being stable by 0.01 eV where it comes nearest. In that state, with one unpaired electron and 50% of the atoms' spin on one Si and one Zn, it has 2 S at 2.20 to 2.25 Å and 1 Zn at 2.37 Å, and one Zn atom has moved 1.1 Å away from it.", "The charge −1 is stable by only 0.10 eV, which is within this method's error, so it may not be stable at all."]}, "run_times": ["HSE06 single point, with a search for lower states, in our DFT code, 2 runs (54 to 55 atoms): 113 to 116 s each on 8 vCPUs (AMD EPYC).", "HSE06 relaxation, with a search for lower states, in our DFT code, 12 runs (54 to 55 atoms): 53 to 1,083 s each on 8 vCPUs (AMD EPYC, Intel Xeon).", "HSE06 band edges of the host in our DFT code (2 atoms): 4 s on 16 vCPUs (AMD EPYC).", "DD-RSH-CAM single point, with a search for lower states, in our DFT code, 2 runs (54 to 55 atoms): 165 to 182 s each on 8 vCPUs (AMD EPYC).", "DD-RSH-CAM relaxation, with a search for lower states, in our DFT code, 12 runs (54 to 55 atoms): 70 to 685 s each on 8 vCPUs (AMD EPYC, Intel Xeon).", "DD-RSH-CAM band edges of the host in our DFT code (2 atoms): 7 s on 16 vCPUs (AMD EPYC).", "HSE06 single point of a reference in our DFT code (2 atoms): 7 s on 8 vCPUs (AMD EPYC).", "r²SCAN single point, with a search for lower states, in our DFT code, 6 runs (54 to 55 atoms): 26 to 119 s each on 8 vCPUs (AMD EPYC, Intel Xeon).", "r²SCAN single point of a reference in our DFT code (2 atoms): 2 s on 8 vCPUs (AMD EPYC).", "G₀W₀ of the host in our DFT code (2 atoms): 7 s on 16 vCPUs (AMD EPYC).", "G₀W₀ of a doped supercell in our DFT code, 4 runs (55 atoms): 39 to 202 s each on 16 vCPUs (AMD EPYC, Intel Xeon)."]}